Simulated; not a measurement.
{"formula": "Cs3Cu2F7", "space_group": "I4/mmm", "property": "magnetic ground state among collinear orders", "method": {"name": "r²SCAN+U (U = 3 eV on Cu)", "program": "dft", "known_error": "It can choose the wrong order, or give one to a crystal that really has none, and on three antiferromagnets of divalent Cu in our tests, r²SCAN with a U made the strongest coupling 1.3 to 1.9 times the measured one. Its competing phases and elements may have used any of our builds. Put on one zero, their energies agreed within 0.13 meV per atom in nine of ten, but about one magnetic run in fifty ended in another state."}, "notes": ["The moments are spins alone, and a site's is that within a sphere whose radius is about 0.4 of its atom's shortest bond.", "A label such as F2 counts that element's sites, in the structure's order.", "In our tests on five chlorides and bromides, the gap in r²SCAN with a U was up to 1.5 eV too narrow. We have tested no fluoride, whose gap may be several eV too narrow."], "caution": "Some of these results are doubtful; see the notes after them.", "values": {"magnetic_order": "antiferromagnetic", "kind_of_order_is_decided_in_this_method": true, "net_moment_μB_per_formula_unit": 0.0, "site_moments_μB": {"Cu": [0.79, -0.79], "F2": [0.06, -0.06]}, "list_of_orders": [{"order": "the ground state's order (spins opposed in all of the Cu–Cu pairs at 3.95 Å, all at 4.33 Å and half at 7.74 Å)", "energy_meV_per_magnetic_atom": -17.4}, {"order": "spins opposed in all of the Cu–Cu pairs at 3.95 Å, half at 4.33 Å and half at 7.74 Å", "energy_meV_per_magnetic_atom": -16.8}, {"order": "spins opposed in all of the Cu–Cu pairs at 3.95 Å, none at 4.33 Å and all at 7.74 Å", "energy_meV_per_magnetic_atom": -14.5}, {"order": "spins opposed in all of the Cu–Cu pairs at 3.95 Å, none at 4.33 Å and none at 7.74 Å", "energy_meV_per_magnetic_atom": -14.5}, {"order": "parallel spins", "energy_meV_per_magnetic_atom": 0}]}, "structure": {"cell": {"a": 4.327, "c": 22.136}, "sites": [["Cs", "2a", 0, 0, 0], ["Cs", "4e", 0, 0, 0.1833], ["Cu", "4e", 0, 0, 0.4107], ["F", "2b", 0, 0, 0.5], ["F", "4e", 0, 0, 0.3258], ["F", "8g", 0, 0.5, 0.0919]], "relaxed_in": "r²SCAN+U (U = 3 eV on Cu)", "starting_structure": "a calculated one from the Alexandria database"}, "ground_state": {"method": "r²SCAN+U", "program": "dft", "energy_above_hull_meV_per_atom": 46}, "notes_on_the_results": {"notes": ["By their coarse meshes of k-points, the list's energies can be several meV off.", "Spins are opposed in all of the Cu–Cu pairs at 3.95 Å and in all at 4.33 Å. The pairs that F bridges at over 140° are Cu–F–Cu at 3.95 Å (180°) and 4.33 Å (177°), all opposed.", "This is the lowest state found from nine collinear starts. The list's distances and energies, per Cu, are from rougher runs with fewer k-points, on the structure relaxed from parallel spins. With the full k-points, and relaxed only where that promised a gain, this state lies 17.4 meV per Cu below parallel spins. Relaxing this order promised next to no gain, so its structure is the one to which the parallel start relaxed. In rougher runs, whose k-points may differ, another magnetic order lies only 2.9 meV per Cu above the one that is given, and has a gap in r²SCAN+U that is about 0.4 eV narrower. The list leaves out further states, from −3.6 up.", "The electrons with a U may settle in several states, and this is the lowest that a search found in this cell."]}}